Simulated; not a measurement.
{"series": "water at one passivated site (at H113, a dangling bond on Si, backed by three O) in a stack of SiO₂ on strained Si₀.₇₅Ge₀.₂₅(001), by the passivant", "what_changes": "the passivant", "about": "These values are gathered from the members' own records, and the series may have further members that aren't given here. A pair of members is compared in the methods that have both. The methods disagree on it if two put it in opposite orders, each by more than any stated margin, and it's otherwise too close to tell if one is within that margin. Signs are counted likewise. A percentage is null where the mean size is within the margin. Agreement between methods doesn't show that they're right.", "quantities": [{"quantity": "the barrier from the start, in eV", "methods_and_checks": [{"for": ["Cl", "F"], "about": "Plane-wave PAW DFT, with waves that fade out about a cutoff of 510 eV and end at 561, the one k-point (¼, ¼, ¼) and 0.01 eV of Gaussian smearing. A learned potential proposed each route, and r²SCAN and HSE06 each relaxed its ends and its elastic band, unless a member's note says otherwise. The other hybrids are single points on HSE06's path, and the other functionals on r²SCAN's. Each member has its own lowest route, so the partner atoms can differ, as well as what the series changes. A route has a start and an end. Each is this route's own local minimum, with the reactants or the products side by side, and their lowest form can lie well under it. A site alone was relaxed once from the clean stack's structure, with no search for lower forms. Against 10 measured activation energies of H₂'s reaction with dangling bonds and of the H's loss, with zero-point terms, HSE06 was 0.35 eV off on average (16% of their size). That missed our marks, but beat predicting no change between like cases. The others' mean misses were: HISS 0.36 eV (17%), r²SCAN 0.39 eV (18%). At the Si and Ge of a channel, its barriers counted from H₂ in the gas were on average 0.33 eV too low (21%), and its energies to free an H atom 0.48 eV too high (18%). Some of the measured barriers count from H₂ dissolved in the oxide, which could move that first error by 0.1 eV (6%) either way. Those are all in Si, SiGe, SiC or SiO₂, and no other material's, passivant's or step's energy was checked. On SiO₂ on strained Si₀.₇₅Ge₀.₂₅(001): The disorder of so small a cell leaves a built-in field of about 0.5 V/nm in the film, in HSE06, which shifts its levels with depth. The alloy's order has two planes of pure Si and two of half Ge in turn, which a trend with depth will follow. The three planes beside interface 2 have no Ge."}, {"for": ["H"], "about": "Plane-wave PAW DFT, with waves that fade out about a cutoff of 510 eV and end at 561, the one k-point (¼, ¼, ¼) and 0.01 eV of Gaussian smearing. A learned potential proposed each route, and r²SCAN and HSE06 each relaxed its ends and its elastic band, unless a member's note says otherwise. The other hybrids are single points on HSE06's path, and the other functionals on r²SCAN's. Each member has its own lowest route, so the partner atoms can differ, as well as what the series changes. A route has a start and an end. Each is this route's own local minimum, with the reactants or the products side by side, and their lowest form can lie well under it. Against 10 measured activation energies of H₂'s reaction with dangling bonds and of the H's loss, with zero-point terms, HSE06 was 0.35 eV off on average (16% of their size). That missed our marks, but beat predicting no change between like cases. The others' mean misses were: HISS 0.36 eV (17%), r²SCAN 0.39 eV (18%). At the Si and Ge of a channel, its barriers counted from H₂ in the gas were on average 0.33 eV too low (21%), and its energies to free an H atom 0.48 eV too high (18%). Some of the measured barriers count from H₂ dissolved in the oxide, which could move that first error by 0.1 eV (6%) either way. Those are all in Si, SiGe, SiC or SiO₂, and no other material's, passivant's or step's energy was checked. On SiO₂ on strained Si₀.₇₅Ge₀.₂₅(001): The disorder of so small a cell leaves a built-in field of about 0.5 V/nm in the film, in HSE06, which shifts its levels with depth. The alloy's order has two planes of pure Si and two of half Ge in turn, which a trend with depth will follow. The three planes beside interface 2 have no Ge."}], "members": [{"member": "Cl", "note": "In r²SCAN another route's start, with the reactants placed otherwise, lies 0.06 eV under this one's, so the barrier from there is that much higher.", "HSE06": 1.1, "HISS": 1.21, "r²SCAN": 1.14, "r²SCAN+rVV10": 1.13, "RPBE": 1.0}, {"member": "F", "note": "In r²SCAN another route's end, with the products placed otherwise, lies 0.22 eV under this one's, so the barrier from there is that much higher.", "HSE06": 1.3, "HISS": 1.4, "r²SCAN": 1.28, "r²SCAN+rVV10": 1.26, "RPBE": 1.24}, {"member": "H", "note": "In HSE06 the program warned that an end may lie above its minimum, which would make the barrier from it too low. In HSE06 the path dips at least 0.05 eV under its start on that side of the top, so the barrier from that dip is higher. In r²SCAN another route's end, with the products placed otherwise, lies 0.31 eV under this one's, so the barrier from there is that much higher.", "HSE06": 1.55, "HISS": 1.7, "r²SCAN": 1.51, "r²SCAN+rVV10": 1.5, "RPBE": 1.41}], "agreement": {"margin": 0.05, "all methods": {"on_each_member's_sign": {"agree": 3, "disagree": 0}, "on_each_pair's_order": {"agree": 3, "disagree": 0}}, "HISS against HSE06": {"on_each_member's_sign": {"agree": 3, "disagree": 0}, "on_each_pair's_order": {"agree": 3, "disagree": 0}, "mean_difference": 0.12, "mean_absolute_difference_as_percent_of_the_mean_size": 9.1, "mean_absolute_difference_in_changes_between_members_as_percent_of_their_mean_size": 11.1}, "r²SCAN against HSE06": {"on_each_member's_sign": {"agree": 3, "disagree": 0}, "on_each_pair's_order": {"agree": 3, "disagree": 0}, "mean_difference": -0.00667, "mean_absolute_difference_as_percent_of_the_mean_size": 2.5, "mean_absolute_difference_in_changes_between_members_as_percent_of_their_mean_size": 17.8}, "r²SCAN+rVV10 against HSE06": {"on_each_member's_sign": {"agree": 3, "disagree": 0}, "on_each_pair's_order": {"agree": 3, "disagree": 0}, "mean_difference": -0.02, "mean_absolute_difference_as_percent_of_the_mean_size": 3.0, "mean_absolute_difference_in_changes_between_members_as_percent_of_their_mean_size": 17.8}, "RPBE against HSE06": {"on_each_member's_sign": {"agree": 3, "disagree": 0}, "on_each_pair's_order": {"agree": 3, "disagree": 0}, "mean_difference": -0.1, "mean_absolute_difference_as_percent_of_the_mean_size": 7.6, "mean_absolute_difference_in_changes_between_members_as_percent_of_their_mean_size": 17.8}}}, {"quantity": "the reverse barrier, in eV", "methods_and_checks": [{"for": ["Cl", "F"], "about": "Plane-wave PAW DFT, with waves that fade out about a cutoff of 510 eV and end at 561, the one k-point (¼, ¼, ¼) and 0.01 eV of Gaussian smearing. A learned potential proposed each route, and r²SCAN and HSE06 each relaxed its ends and its elastic band, unless a member's note says otherwise. The other hybrids are single points on HSE06's path, and the other functionals on r²SCAN's. Each member has its own lowest route, so the partner atoms can differ, as well as what the series changes. A route has a start and an end. Each is this route's own local minimum, with the reactants or the products side by side, and their lowest form can lie well under it. A site alone was relaxed once from the clean stack's structure, with no search for lower forms. Against 10 measured activation energies of H₂'s reaction with dangling bonds and of the H's loss, with zero-point terms, HSE06 was 0.35 eV off on average (16% of their size). That missed our marks, but beat predicting no change between like cases. The others' mean misses were: HISS 0.36 eV (17%), r²SCAN 0.39 eV (18%). At the Si and Ge of a channel, its barriers counted from H₂ in the gas were on average 0.33 eV too low (21%), and its energies to free an H atom 0.48 eV too high (18%). Some of the measured barriers count from H₂ dissolved in the oxide, which could move that first error by 0.1 eV (6%) either way. Those are all in Si, SiGe, SiC or SiO₂, and no other material's, passivant's or step's energy was checked. On SiO₂ on strained Si₀.₇₅Ge₀.₂₅(001): The disorder of so small a cell leaves a built-in field of about 0.5 V/nm in the film, in HSE06, which shifts its levels with depth. The alloy's order has two planes of pure Si and two of half Ge in turn, which a trend with depth will follow. The three planes beside interface 2 have no Ge."}, {"for": ["H"], "about": "Plane-wave PAW DFT, with waves that fade out about a cutoff of 510 eV and end at 561, the one k-point (¼, ¼, ¼) and 0.01 eV of Gaussian smearing. A learned potential proposed each route, and r²SCAN and HSE06 each relaxed its ends and its elastic band, unless a member's note says otherwise. The other hybrids are single points on HSE06's path, and the other functionals on r²SCAN's. Each member has its own lowest route, so the partner atoms can differ, as well as what the series changes. A route has a start and an end. Each is this route's own local minimum, with the reactants or the products side by side, and their lowest form can lie well under it. Against 10 measured activation energies of H₂'s reaction with dangling bonds and of the H's loss, with zero-point terms, HSE06 was 0.35 eV off on average (16% of their size). That missed our marks, but beat predicting no change between like cases. The others' mean misses were: HISS 0.36 eV (17%), r²SCAN 0.39 eV (18%). At the Si and Ge of a channel, its barriers counted from H₂ in the gas were on average 0.33 eV too low (21%), and its energies to free an H atom 0.48 eV too high (18%). Some of the measured barriers count from H₂ dissolved in the oxide, which could move that first error by 0.1 eV (6%) either way. Those are all in Si, SiGe, SiC or SiO₂, and no other material's, passivant's or step's energy was checked. On SiO₂ on strained Si₀.₇₅Ge₀.₂₅(001): The disorder of so small a cell leaves a built-in field of about 0.5 V/nm in the film, in HSE06, which shifts its levels with depth. The alloy's order has two planes of pure Si and two of half Ge in turn, which a trend with depth will follow. The three planes beside interface 2 have no Ge."}], "members": [{"member": "Cl", "note": "In r²SCAN another route's start, with the reactants placed otherwise, lies 0.06 eV under this one's, so the barrier from there is that much higher.", "HSE06": 1.34, "HISS": 1.45, "r²SCAN": 1.33, "r²SCAN+rVV10": 1.3, "RPBE": 1.25}, {"member": "F", "note": "In r²SCAN another route's end, with the products placed otherwise, lies 0.22 eV under this one's, so the barrier from there is that much higher.", "HSE06": 0.63, "HISS": 0.71, "r²SCAN": 0.65, "r²SCAN+rVV10": 0.66, "RPBE": 0.5}, {"member": "H", "note": "In HSE06 the program warned that an end may lie above its minimum, which would make the barrier from it too low. In HSE06 the path dips at least 0.05 eV under its start on that side of the top, so the barrier from that dip is higher. In r²SCAN another route's end, with the products placed otherwise, lies 0.31 eV under this one's, so the barrier from there is that much higher.", "HSE06": 1.93, "HISS": 2.12, "r²SCAN": 2.0, "r²SCAN+rVV10": 2.0, "RPBE": 1.8}], "agreement": {"margin": 0.05, "all methods": {"on_each_member's_sign": {"agree": 3, "disagree": 0}, "on_each_pair's_order": {"agree": 3, "disagree": 0}}, "HISS against HSE06": {"on_each_member's_sign": {"agree": 3, "disagree": 0}, "on_each_pair's_order": {"agree": 3, "disagree": 0}, "mean_difference": 0.127, "mean_absolute_difference_as_percent_of_the_mean_size": 9.7, "mean_absolute_difference_in_changes_between_members_as_percent_of_their_mean_size": 8.5}, "r²SCAN against HSE06": {"on_each_member's_sign": {"agree": 3, "disagree": 0}, "on_each_pair's_order": {"agree": 3, "disagree": 0}, "mean_difference": 0.0267, "mean_absolute_difference_as_percent_of_the_mean_size": 2.6, "mean_absolute_difference_in_changes_between_members_as_percent_of_their_mean_size": 6.2}, "r²SCAN+rVV10 against HSE06": {"on_each_member's_sign": {"agree": 3, "disagree": 0}, "on_each_pair's_order": {"agree": 3, "disagree": 0}, "mean_difference": 0.02, "mean_absolute_difference_as_percent_of_the_mean_size": 3.6, "mean_absolute_difference_in_changes_between_members_as_percent_of_their_mean_size": 8.5}, "RPBE against HSE06": {"on_each_member's_sign": {"agree": 3, "disagree": 0}, "on_each_pair's_order": {"agree": 3, "disagree": 0}, "mean_difference": -0.117, "mean_absolute_difference_as_percent_of_the_mean_size": 9.0, "mean_absolute_difference_in_changes_between_members_as_percent_of_their_mean_size": 3.1}}}, {"quantity": "the reaction energy, in eV", "methods_and_checks": [{"for": ["Cl", "F"], "about": "Plane-wave PAW DFT, with waves that fade out about a cutoff of 510 eV and end at 561, the one k-point (¼, ¼, ¼) and 0.01 eV of Gaussian smearing. A learned potential proposed each route, and r²SCAN and HSE06 each relaxed its ends and its elastic band, unless a member's note says otherwise. The other hybrids are single points on HSE06's path, and the other functionals on r²SCAN's. Each member has its own lowest route, so the partner atoms can differ, as well as what the series changes. A route has a start and an end. Each is this route's own local minimum, with the reactants or the products side by side, and their lowest form can lie well under it. A site alone was relaxed once from the clean stack's structure, with no search for lower forms. Against 10 measured activation energies of H₂'s reaction with dangling bonds and of the H's loss, with zero-point terms, HSE06 was 0.35 eV off on average (16% of their size). That missed our marks, but beat predicting no change between like cases. The others' mean misses were: HISS 0.36 eV (17%), r²SCAN 0.39 eV (18%). At the Si and Ge of a channel, its barriers counted from H₂ in the gas were on average 0.33 eV too low (21%), and its energies to free an H atom 0.48 eV too high (18%). Some of the measured barriers count from H₂ dissolved in the oxide, which could move that first error by 0.1 eV (6%) either way. Those are all in Si, SiGe, SiC or SiO₂, and no other material's, passivant's or step's energy was checked. On SiO₂ on strained Si₀.₇₅Ge₀.₂₅(001): The disorder of so small a cell leaves a built-in field of about 0.5 V/nm in the film, in HSE06, which shifts its levels with depth. The alloy's order has two planes of pure Si and two of half Ge in turn, which a trend with depth will follow. The three planes beside interface 2 have no Ge."}, {"for": ["H"], "about": "Plane-wave PAW DFT, with waves that fade out about a cutoff of 510 eV and end at 561, the one k-point (¼, ¼, ¼) and 0.01 eV of Gaussian smearing. A learned potential proposed each route, and r²SCAN and HSE06 each relaxed its ends and its elastic band, unless a member's note says otherwise. The other hybrids are single points on HSE06's path, and the other functionals on r²SCAN's. Each member has its own lowest route, so the partner atoms can differ, as well as what the series changes. A route has a start and an end. Each is this route's own local minimum, with the reactants or the products side by side, and their lowest form can lie well under it. Against 10 measured activation energies of H₂'s reaction with dangling bonds and of the H's loss, with zero-point terms, HSE06 was 0.35 eV off on average (16% of their size). That missed our marks, but beat predicting no change between like cases. The others' mean misses were: HISS 0.36 eV (17%), r²SCAN 0.39 eV (18%). At the Si and Ge of a channel, its barriers counted from H₂ in the gas were on average 0.33 eV too low (21%), and its energies to free an H atom 0.48 eV too high (18%). Some of the measured barriers count from H₂ dissolved in the oxide, which could move that first error by 0.1 eV (6%) either way. Those are all in Si, SiGe, SiC or SiO₂, and no other material's, passivant's or step's energy was checked. On SiO₂ on strained Si₀.₇₅Ge₀.₂₅(001): The disorder of so small a cell leaves a built-in field of about 0.5 V/nm in the film, in HSE06, which shifts its levels with depth. The alloy's order has two planes of pure Si and two of half Ge in turn, which a trend with depth will follow. The three planes beside interface 2 have no Ge."}], "members": [{"member": "Cl", "note": "In r²SCAN another route's start, with the reactants placed otherwise, lies 0.06 eV under this one's, so the barrier from there is that much higher.", "HSE06": -0.24, "HISS": -0.24, "r²SCAN": -0.19, "r²SCAN+rVV10": -0.17, "RPBE": -0.25}, {"member": "F", "note": "In r²SCAN another route's end, with the products placed otherwise, lies 0.22 eV under this one's, so the barrier from there is that much higher.", "HSE06": 0.67, "HISS": 0.69, "r²SCAN": 0.63, "r²SCAN+rVV10": 0.6, "RPBE": 0.75}, {"member": "H", "note": "In HSE06 the program warned that an end may lie above its minimum, which would make the barrier from it too low. In HSE06 the path dips at least 0.05 eV under its start on that side of the top, so the barrier from that dip is higher. In r²SCAN another route's end, with the products placed otherwise, lies 0.31 eV under this one's, so the barrier from there is that much higher.", "HSE06": -0.38, "HISS": -0.42, "r²SCAN": -0.49, "r²SCAN+rVV10": -0.5, "RPBE": -0.39}], "agreement": {"margin": 0.05, "all methods": {"on_each_member's_sign": {"agree": 3, "disagree": 0}, "on_each_pair's_order": {"agree": 3, "disagree": 0}}, "HISS against HSE06": {"on_each_member's_sign": {"agree": 3, "disagree": 0}, "on_each_pair's_order": {"agree": 3, "disagree": 0}, "mean_difference": -0.00667, "mean_absolute_difference_as_percent_of_the_mean_size": 4.7, "mean_absolute_difference_in_changes_between_members_as_percent_of_their_mean_size": 5.7}, "r²SCAN against HSE06": {"on_each_member's_sign": {"agree": 3, "disagree": 0}, "on_each_pair's_order": {"agree": 3, "disagree": 0}, "mean_difference": -0.0333, "mean_absolute_difference_as_percent_of_the_mean_size": 15.5, "mean_absolute_difference_in_changes_between_members_as_percent_of_their_mean_size": 15.2}, "r²SCAN+rVV10 against HSE06": {"on_each_member's_sign": {"agree": 3, "disagree": 0}, "on_each_pair's_order": {"agree": 3, "disagree": 0}, "mean_difference": -0.04, "mean_absolute_difference_as_percent_of_the_mean_size": 20.2, "mean_absolute_difference_in_changes_between_members_as_percent_of_their_mean_size": 18.1}, "RPBE against HSE06": {"on_each_member's_sign": {"agree": 3, "disagree": 0}, "on_each_pair's_order": {"agree": 3, "disagree": 0}, "mean_difference": 0.02, "mean_absolute_difference_as_percent_of_the_mean_size": 7.8, "mean_absolute_difference_in_changes_between_members_as_percent_of_their_mean_size": 8.6}}}, {"quantity": "the top's height over the separated reactants, with the site neutral, any molecule in the gas and any carrier at the band edge of Si₀.₇₅Ge₀.₂₅, in eV", "methods_and_checks": [{"for": ["Cl", "F"], "about": "Plane-wave PAW DFT, with waves that fade out about a cutoff of 510 eV and end at 561, the one k-point (¼, ¼, ¼) and 0.01 eV of Gaussian smearing. A learned potential proposed each route, and r²SCAN and HSE06 each relaxed its ends and its elastic band, unless a member's note says otherwise. The other hybrids are single points on HSE06's path, and the other functionals on r²SCAN's. Each member has its own lowest route, so the partner atoms can differ, as well as what the series changes. A route has a start and an end. Each is this route's own local minimum, with the reactants or the products side by side, and their lowest form can lie well under it. A site alone was relaxed once from the clean stack's structure, with no search for lower forms. Against 10 measured activation energies of H₂'s reaction with dangling bonds and of the H's loss, with zero-point terms, HSE06 was 0.35 eV off on average (16% of their size). That missed our marks, but beat predicting no change between like cases. The others' mean misses were: HISS 0.36 eV (17%), r²SCAN 0.39 eV (18%). At the Si and Ge of a channel, its barriers counted from H₂ in the gas were on average 0.33 eV too low (21%), and its energies to free an H atom 0.48 eV too high (18%). Some of the measured barriers count from H₂ dissolved in the oxide, which could move that first error by 0.1 eV (6%) either way. Those are all in Si, SiGe, SiC or SiO₂, and no other material's, passivant's or step's energy was checked. On SiO₂ on strained Si₀.₇₅Ge₀.₂₅(001): The disorder of so small a cell leaves a built-in field of about 0.5 V/nm in the film, in HSE06, which shifts its levels with depth. The alloy's order has two planes of pure Si and two of half Ge in turn, which a trend with depth will follow. The three planes beside interface 2 have no Ge."}, {"for": ["H"], "about": "Plane-wave PAW DFT, with waves that fade out about a cutoff of 510 eV and end at 561, the one k-point (¼, ¼, ¼) and 0.01 eV of Gaussian smearing. A learned potential proposed each route, and r²SCAN and HSE06 each relaxed its ends and its elastic band, unless a member's note says otherwise. The other hybrids are single points on HSE06's path, and the other functionals on r²SCAN's. Each member has its own lowest route, so the partner atoms can differ, as well as what the series changes. A route has a start and an end. Each is this route's own local minimum, with the reactants or the products side by side, and their lowest form can lie well under it. Against 10 measured activation energies of H₂'s reaction with dangling bonds and of the H's loss, with zero-point terms, HSE06 was 0.35 eV off on average (16% of their size). That missed our marks, but beat predicting no change between like cases. The others' mean misses were: HISS 0.36 eV (17%), r²SCAN 0.39 eV (18%). At the Si and Ge of a channel, its barriers counted from H₂ in the gas were on average 0.33 eV too low (21%), and its energies to free an H atom 0.48 eV too high (18%). Some of the measured barriers count from H₂ dissolved in the oxide, which could move that first error by 0.1 eV (6%) either way. Those are all in Si, SiGe, SiC or SiO₂, and no other material's, passivant's or step's energy was checked. On SiO₂ on strained Si₀.₇₅Ge₀.₂₅(001): The disorder of so small a cell leaves a built-in field of about 0.5 V/nm in the film, in HSE06, which shifts its levels with depth. The alloy's order has two planes of pure Si and two of half Ge in turn, which a trend with depth will follow. The three planes beside interface 2 have no Ge."}], "members": [{"member": "Cl", "note": "In r²SCAN another route's start, with the reactants placed otherwise, lies 0.06 eV under this one's, so the barrier from there is that much higher.", "HSE06": 1.21, "HISS": 1.22, "r²SCAN": 1.0, "r²SCAN+rVV10": 0.79, "RPBE": 1.58}, {"member": "F", "note": "In r²SCAN another route's end, with the products placed otherwise, lies 0.22 eV under this one's, so the barrier from there is that much higher.", "HSE06": 1.26, "HISS": 1.29, "r²SCAN": 1.03, "r²SCAN+rVV10": 0.82, "RPBE": 1.59}, {"member": "H", "note": "In HSE06 the program warned that an end may lie above its minimum, which would make the barrier from it too low. In HSE06 the path dips at least 0.05 eV under its start on that side of the top, so the barrier from that dip is higher. In r²SCAN another route's end, with the products placed otherwise, lies 0.31 eV under this one's, so the barrier from there is that much higher.", "HSE06": 1.44, "HISS": 1.53, "r²SCAN": 1.22, "r²SCAN+rVV10": 1.03, "RPBE": 1.67}], "agreement": {"margin": 0.05, "all methods": {"on_each_member's_sign": {"agree": 3, "disagree": 0}, "on_each_pair's_order": {"agree": 2, "disagree": 0, "too_close_to_tell": 1}}, "HISS against HSE06": {"on_each_member's_sign": {"agree": 3, "disagree": 0}, "on_each_pair's_order": {"agree": 2, "disagree": 0, "too_close_to_tell": 1}, "mean_difference": 0.0433, "mean_absolute_difference_as_percent_of_the_mean_size": 3.3, "mean_absolute_difference_in_changes_between_members_as_percent_of_their_mean_size": 34.8}, "r²SCAN against HSE06": {"on_each_member's_sign": {"agree": 3, "disagree": 0}, "on_each_pair's_order": {"agree": 2, "disagree": 0, "too_close_to_tell": 1}, "mean_difference": -0.22, "mean_absolute_difference_as_percent_of_the_mean_size": 16.9, "mean_absolute_difference_in_changes_between_members_as_percent_of_their_mean_size": 8.7}, "r²SCAN+rVV10 against HSE06": {"on_each_member's_sign": {"agree": 3, "disagree": 0}, "on_each_pair's_order": {"agree": 2, "disagree": 0, "too_close_to_tell": 1}, "mean_difference": -0.423, "mean_absolute_difference_as_percent_of_the_mean_size": 32.5, "mean_absolute_difference_in_changes_between_members_as_percent_of_their_mean_size": 13.0}, "RPBE against HSE06": {"on_each_member's_sign": {"agree": 3, "disagree": 0}, "on_each_pair's_order": {"agree": 2, "disagree": 0, "too_close_to_tell": 1}, "mean_difference": 0.31, "mean_absolute_difference_as_percent_of_the_mean_size": 23.8, "mean_absolute_difference_in_changes_between_members_as_percent_of_their_mean_size": 60.9}}}]}